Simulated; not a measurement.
{"formula": "PdSnS", "space_group": "P2_13", "property": "effective masses", "method": {"name": "r²SCAN without spin–orbit coupling or phonons, as the bare bands' conductivity masses, averaged over each edge's carriers at 300 K", "program": "The DFT code and BoltzTraP2 26.3.1", "known_error": "In our tests against HSE06 with spin–orbit coupling, r²SCAN's mean masses were 8% off for the electrons of 12 semiconductors and 13% off for the holes of nine, which were mostly too light."}, "notes": ["The distance to the next band is the least at one k-point, among the states within 0.1 eV of the edge.", "Spin–orbit coupling on its heavy atoms can change the masses markedly.", "Coordinates of k are in the reciprocal axes of the conventional cell."], "caution": "The crystal's structure or ground state is in some doubt; see the notes after the results.", "values": {"electron_mass_mₑ": 1.2, "electron_density_of_states_mass_mₑ": 3.4, "effective_density_of_conduction_states_at_300_K_per_cm3": 1.6e+20, "conduction_bottom_at": "near k = (0.14, 0, 0)", "distance_to_the_next_conduction_band_eV": 0.09, "hole_mass_mₑ": 0.45, "hole_density_of_states_mass_mₑ": 2.4, "effective_density_of_valence_states_at_300_K_per_cm3": 9.1e+19, "valence_top_at": "near k = (0.39, 0, 0.33)", "distance_to_the_next_valence_band_eV": 0.2}, "structure": {"cell": {"a": 6.172}, "sites": [["Pd", "4a", 0.0109, 0.0109, 0.0109], ["Sn", "4a", 0.3845, 0.3845, 0.3845], ["S", "4a", 0.6215, 0.6215, 0.6215]], "relaxed_in": "r²SCAN", "starting_structure": "a calculated one, made by putting other elements into a structure from the Materials Project or the Crystallography Open Database and relaxing it with the learned potential PET-OMat"}, "ground_state": {"method": "r²SCAN", "program": "dft", "energy_above_hull_meV_per_atom": 0, "magnetic_order": "none"}, "notes_on_the_results": {"notes": ["The remaining notes are on the crystal's structure and ground state.", "Learned potentials relaxed some other structures of this formula and put them higher, and DFT didn't calculate them, so one may still be lower.", "In r²SCAN, a gap as narrow as this crystal's is often half the real one, or less."]}, "run_times": {"this_property": ["r²SCAN single point with band energies, 2 runs (12 atoms, 5×5×5 k-mesh): 9 s (bands at 2 k-points) and 13 s (bands at 22 k-points) on 4 vCPUs (Intel Xeon).", "r²SCAN single point with band energies, 5 runs (12 atoms, 5×5×5 k-mesh): from 15 s (bands at 243 k-points) to 26 s (bands at 320 k-points) on 16 vCPUs (AMD EPYC), summing to 1.7 min.", "BoltzTraP2, band interpolation and Boltzmann transport (12 atoms, 6 bands, 625 irreducible k-points): 16 s on 4 vCPUs (AMD EPYC).", "Together these used 29 vCPU-minutes."]}}